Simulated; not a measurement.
{"formula": "Rb5InPb8", "space_group": "R-3m", "property": "elastic stiffness", "method": {"name": "r²SCAN, from the stresses under strains of about 1% with the atoms relaxed, at 0 K", "program": "dft", "known_error": "In our tests of r²SCAN on semiconductors and insulators without moments, the bulk modulus was typically 6% from the measured one (167 crystals), and the shear modulus 4%, mostly too high (57)."}, "notes": ["The constants are the independent ones, in Voigt's notation, with x along a and y in the plane of a and b.", "The first three moduli are a polycrystal's, as Hill's means of Reuss's and Voigt's bounds, and they give the sound speeds and the Debye temperature. The hydrostatic bulk modulus is a single crystal's, in the limit of zero pressure. The minimum conductivity is Cahill's estimate of what vibrations alone would carry in the same solid fully disordered, at high temperature, and isn't the crystal's.", "An elastically stable crystal can still have unstable vibrations.", "The values leave out spin–orbit coupling.", "The remaining notes are on the crystal's structure and ground state.", "Without spin–orbit coupling, the gap in r²SCAN of a compound of Pb, Bi or Po can be far wider than the real one, as it is in PbTe and Bi₂Te₃."], "structure": {"cell": {"a": 7.095, "c": 38.79}, "sites": [["Rb", "3a", 0, 0, 0], ["Rb", "6c", 0, 0, 0.181], ["Rb", "6c", 0, 0, 0.2798], ["In", "3b", 0, 0, 0.5], ["Pb", "6c", 0, 0, 0.3747], ["Pb", "18h", 0.157, 0.843, 0.5645]], "relaxed_in": "r²SCAN", "starting_structure": "a calculated one from the Materials Cloud three-dimensional crystals database, as copied in the data set Massive Atomic Diversity"}, "values": {"bulk_modulus_GPa": 14.7, "shear_modulus_GPa": 7.0, "young_modulus_GPa": 18.2, "poisson_ratio": 0.29, "elastically_stable": true, "elastic_constants_GPa": {"C11": 26.3, "C12": 8.9, "C13": 6.9, "C33": 35.2, "C44": 4.7, "C14": 2.1}, "density_g_per_cm3": 6.48, "hydrostatic_bulk_modulus_GPa": 14.7, "bulk_modulus_bounds_GPa": [14.7, 14.8], "shear_modulus_bounds_GPa": [6.1, 8.0], "universal_anisotropy_index": 1.5, "bulk_over_shear_modulus": 2.09, "young_moduli_along_x_y_z_GPa": [21.0, 21.0, 32.5], "linear_compressibilities_along_x_y_z_per_TPa": [24.7, 24.7, 18.7], "longitudinal_sound_speed_km_per_s": 1.93, "transverse_sound_speed_km_per_s": 1.04, "mean_sound_speed_km_per_s": 1.16, "debye_temperature_K": 101, "minimum_lattice_thermal_conductivity_W_per_m_K": 0.19}, "ground_state": {"method": "r²SCAN", "program": "dft", "energy_above_hull_meV_per_atom": 0, "magnetic_order": "none"}, "run_times": {"this_property": ["r²SCAN relaxation in a fixed cell for the elastic constants, 5 runs (14 atoms, 108 k-points): from 21 s (4 steps) to 51 s (5 steps) on 16 vCPUs (AMD EPYC), summing to 3.0 min.", "r²SCAN single point for the elastic constants (14 atoms, 108 k-points): 18 s on 4 vCPUs (AMD EPYC).", "Together these used 50 vCPU-minutes."]}}